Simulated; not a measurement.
{"fragment": "Ti(cyclo[CCHCHCHCH])(N(CH3)2)3", "formula": "TiC11H22N3", "face": "TiN(100)", "about": "Part of a network of reactions for the thermal atomic layer deposition of TiN on itself. The slab was cut from the crystal at rev-vdW-DF2's lattice (a = 4.230 Å), and is 6.4 Å thick, with its lowest 50% of atoms held and N and Ti outermost. In rev-vdW-DF2 it had the lowest surface energy of 6 endings with the film's own formula, of 6 low-index faces that aren't polar, each in its smallest cell. In rev-vdW-DF2's tests of this slab with Cl, CO and an adatom, a finer k-mesh than the energies' moved an energy of adsorption by up to 0.03 eV (1.4%), a wider cell (where the site was the same) by 0.010 eV (0.5%), and more held layers by 0.12 eV (6.2%), where the percentages are of those energies' mean size. Its low work function can bring the program's warning of density in the vacuum, but 7.5 Å more vacuum moved the energies of NH₃, NH₂ and Br by under 0.001 eV (0.1% of their binding). Vibrations are taken on a rigid slab, so by the reduced mass the stretch of a bond to one of its N, other than H's, can be a quarter or more too low.", "method": "Plane-wave PAW DFT. rev-vdW-DF2 made the structures and vibrations, from starts that learned potentials proposed, and r²SCAN+rVV10, optB88-vdW and RPBE are single points on those structures. optB88-vdW is close kin to rev-vdW-DF2, so their agreement shows little, and RPBE has no dispersion, so it binds large fragments too weakly. A star marks what is adsorbed. Each fragment is alone in its cell on a clean face, where a film that grows is crowded and rough. Energies are electronic, with no zero-point energy unless they say so. The slab is Ti60N60, with its lowest 60 atoms held, in a cell of 1.34 nm² by 25 Å, with a dipole correction. Its k-mesh is 2×2 shifted for structures and 2×2 shifted for energies, which are extrapolated from a Gaussian smearing of 0.2 eV. Each energy had a search for lower electronic states. rev-vdW-DF2's also tested for a magnet, and the other methods have spin only where it found one. Free molecules and solids were relaxed in rev-vdW-DF2 too, in cells and meshes of their own, and each method has one cutoff for them and the slab. Atoms count as bonded within 1.22 times the sum of their covalent radii plus 0.1 Å, and hollows of different stacking aren't told apart. Wavenumbers are with the slab held still, so by the reduced mass the stretch of a bond to one of its atoms is too low, by up to about half where that atom is much the lighter.", "search": "The learned potential PET-MAD relaxed 112 starts, which were made by docking it at random sites. It then tried 96 changes to the lowest. Another learned potential relaxed 144 more starts. DFT relaxed 2 of the proposed structures.", "known_errors": ["Against 9 binding energies of H, O and small molecules on Ru, Rh and Ir, derived from measurements, the mean absolute error was 0.33 eV (29% of the mean size) in rev-vdW-DF2, 0.49 (43%) in r²SCAN+rVV10, 0.33 (29%) in optB88-vdW and 0.29 (25%) in RPBE. In rev-vdW-DF2, all of them were too strong. RPBE's error is mostly that of NH₃ and two alkanes, which it binds too weakly or not at all. In rev-vdW-DF2, 7 differences between them of over 0.2 eV (0.61 on average) were 25% off, and 100% had the right sign. So rev-vdW-DF2 missed our pass mark (0.2 eV and 25%, with differences under 50% off and 85% right in sign). Trends between faces are barely tested. No measured case had a halogen, a precursor or a large ligand, or was on Mo or a compound.", "In all 26 whole reactions that were checked against tabulated enthalpies (of metal halides, carbonyls and RuO₄), all four methods put the way from the gaseous precursor to the film too far uphill, by a mean 1.6 to 1.9 eV a molecule (47% to 57% of the mean size). Their spread doesn't show this error, and how it's shared among the steps is unknown.", "A random 75 early fragments were searched again, about three times as hard and from another seed. In rev-vdW-DF2 that found a state over 0.1 eV lower (3% of a mean formation energy) in 6 of them, by at most 0.8 eV. The larger ones among them had had about 50 to 65 starts on PET-MAD, where later ones have 112."], "first_starts_that_became_something_else_on_PET-MAD": {"Ti(cyclo[C(N(CH3)2)CHCHCHCH])(N(CH3)2)2*": 7, "Ti(cyclo[CCH(N(CH3)2)CHCHCH])(N(CH3)2)2*": 3, "Ti(cyclo[CCHCH(N(CH3)2)CHCH])(N(CH3)2)* + N(CH3)2*": 1, "Ti(cyclo[CCHCHCHCH])(N(CH3)2)2* + N(CH3)2*": 1}, "formation_energy_eV": {"reaction": "Ti(solid) + 11 CH4(g) + 3 NH3(g) → Ti(cyclo[CCHCHCHCH])(N(CH3)2)3* + 15.5 H2(g)", "rev-vdW-DF2": 7.51, "r²SCAN+rVV10": 8.33, "optB88-vdW": 6.85, "RPBE": 12.8, "range": "5.95 eV, 67% of their mean size (1.48 eV without RPBE)", "signs": "agree"}, "in_rev-vdW-DF2": {"bonded": "Ti to 1 N and 3 Ti; N to 1 Ti (×2); C to 1 Ti", "bonds_to_the_slab_Å": {"Ti1–N(s)": [2.36], "Ti1–Ti(s)": [2.88, 3.23, 3.23], "N15–Ti(s)": [2.23], "N24–Ti(s)": [2.23], "C29–Ti(s)": [2.31]}, "own_bonds_Å": {"Ti1–N6": 1.96, "C2–N6": 1.45, "N6–C7": 1.46, "Ti1–N15": 2.13, "C11–N15": 1.47, "N15–C16": 1.47, "Ti1–N24": 2.13, "C20–N24": 1.47, "N24–C25": 1.47, "Ti1–C29": 2.11, "C29–C30": 1.45, "C30–C32": 1.41, "C32–C34": 1.42, "C29–C36": 1.45, "C34–C36": 1.41}, "bader_charge_e": -0.88, "bader_charges_e": {"Ti1": 1.82, "C2": 0.34, "N6": -1.08, "C7": 0.33, "C11": 0.31, "N15": -1.15, "C16": 0.32, "C20": 0.31, "N24": -1.15, "C25": 0.33, "C29": -0.56, "C30": -0.15, "C32": -0.1, "C34": -0.1, "C36": -0.15}, "work_function_eV": {"clean": 3.18, "with_it": 3.28}, "d_band_centre_of_the_bonded_atoms_when_clean_eV": 0.79, "largest_move_of_a_slab_atom_Å": 0.19, "wavenumbers_cm-1": "54 66 71 88 92 101 125 129 138 144 160 164 184 184 187 208 218 224 238 250 260 271 280 286 307 316 333 337 358 365 406 442 449 482 489 537 584 641 675 710 789 818 833 841 897 900 933 995 1014 1015 1034 1035 1040 1054 1057 1058 1090 1093 1105 1106 1109 1112 1114 1116 1186 1188 1218 1254 1318 1370 1371 1382 1391 1393 1399 1400 1405 1407 1411 1412 1421 1423 1429 1435 1440 1442 1444 1453 1459 2830 2833 2836 2841 2857 2865 2874 2876 2911 2918 2922 2922 2958 2964 3005 3014 3018 3067 3086 3095 3105 3116", "poses_and_their_eV_above_it_on_the_structures_mesh": [["Ti to 1 N and 3 Ti; N to 1 Ti (×2); C to 1 Ti", 0.0], ["Ti to 1 N and 2 Ti; N to 1 Ti (×2); C to 1 Ti", 0.17]], "structure_Å": "Ti1 0.00 0.00 2.38; C2 0.66 1.16 5.20; H3 1.11 1.97 4.63; H4 1.44 0.72 5.86; H5 -0.11 1.59 5.87; N6 0.09 0.14 4.33; C7 -0.50 -0.90 5.17; H8 -0.96 -1.70 4.57; H9 0.26 -1.36 5.82; H10 -1.28 -0.49 5.83; C11 -2.57 1.53 2.94; H12 -3.67 1.62 2.83; H13 -2.32 1.50 4.01; H14 -2.12 2.42 2.50; N15 -2.10 0.31 2.25; C16 -2.86 -0.81 2.81; H17 -2.84 -0.79 3.91; H18 -3.92 -0.78 2.50; H19 -2.46 -1.78 2.47; C20 2.58 -1.49 2.91; H21 3.22 -2.38 2.80; H22 2.45 -1.28 3.99; H23 3.12 -0.64 2.46; N24 1.29 -1.69 2.25; C25 0.72 -2.92 2.81; H26 0.75 -2.90 3.92; H27 -0.33 -3.07 2.49; H28 1.28 -3.82 2.49; C29 1.07 1.81 2.18; C30 0.52 3.14 2.37; H31 -0.54 3.39 2.43; C32 1.55 4.06 2.67; H33 1.42 5.12 2.90; C34 2.78 3.35 2.67; H35 3.76 3.76 2.91; C36 2.50 2.00 2.38; H37 3.24 1.20 2.45; Ti(s) -2.15 0.53 0.03; Ti(s) 0.78 1.32 -0.06; Ti(s) 1.47 -1.64 0.02; N(s) -0.33 -0.54 0.11"}, "run_times": ["a search for a fragment's poses with the learned potential PET-MAD (157 atoms): 1,697 s on 16 vCPUs (AMD EPYC).", "relaxations with a learned potential, and not DFT (157 atoms): 52 s on one shared H100.", "rev-vdW-DF2 relaxation of a slab, 3 runs (120 to 157 atoms): 53 to 701 s each on 16 vCPUs (AMD EPYC, Intel Xeon).", "rev-vdW-DF2 single point on a slab, with a search for lower electronic states, 3 runs (120 to 157 atoms): 85 to 949 s each on 16 vCPUs (AMD EPYC, Intel Xeon).", "r²SCAN+rVV10 single point on a slab, with a search for lower electronic states, 2 runs (120 to 157 atoms): 164 to 297 s each on 16 vCPUs (AMD EPYC, Intel Xeon).", "optB88-vdW single point on a slab, with a search for lower electronic states, 2 runs (120 to 157 atoms): 63 to 69 s each on 16 vCPUs (AMD EPYC).", "RPBE single point on a slab, with a search for lower electronic states, 2 runs (120 to 157 atoms): 45 to 64 s each on 16 vCPUs (Intel Xeon).", "rev-vdW-DF2 force constants of an adsorbate by finite differences in the DFT code, 7 runs (157 atoms): 848 to 2,999 s each on 16 vCPUs (AMD EPYC, Intel Xeon)."]}